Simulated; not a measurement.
{"formula": "ScMn6Sn2Ge4", "space_group": "P6/mmm", "property": "Bader charges", "method": {"name": "r²SCAN, with Bader's analysis of the density", "program": "our DFT code", "known_error": "In our tests on over 100 crystals, our DFT code's and VASP's mean charges of an element differed by 0.01 e in the median, and by about 0.3 e at most, in perchlorates, where our DFT code's match a calculation with all the electrons."}, "notes": ["Sites are numbered by element in the order of the structure's list, and are given only where an element's atoms differ by 0.05 e or more.", "A Bader charge is not an oxidation state: in a salt it's usually smaller, and in an alloy it also counts how the atoms share the space.", "Our own script averages the atoms' charges, and gives any maximum of the density on a bond between two like atoms of a non-metal or metalloid to those atoms.", "Electrons between the atoms, as in an electride, count as an atom's unless the density has a maximum there.", "The values leave out spin–orbit coupling.", "The remaining notes are on the crystal's structure and ground state.", "r²SCAN puts grey tin, the reference for Sn, about 0.1 eV per atom too far below white tin, the metal (against the real difference in Mehl et al., arXiv:2010.07168). So a metal's formation energy can be about 0.1 eV too high for each Sn atom, as our fit to measured intermetallics also finds, with a wide scatter. That changes its energy above the hull only where elemental Sn is a competing phase.", "r²SCAN can give a metal moments that are too large, or that the real one lacks, and can choose the wrong order."], "values": {"mean_charges_e": {"Sc": 1.54, "Mn": 0.22, "Sn": -0.27, "Ge": -0.57}, "charges_of_unlike_sites_e": {"Ge1": -0.81, "Ge2": -0.33}, "mean_basin_volumes_Å3": {"Sc": 11.2, "Mn": 12.2, "Sn": 20.5, "Ge": 18.1}}, "structure": {"cell": {"a": 5.246, "c": 8.299}, "sites": [["Sc", "1a", 0, 0, 0], ["Mn", "6i", 0.5, 0, 0.2458], ["Sn", "2e", 0, 0, 0.3345], ["Ge", "2c", "1/3", "2/3", 0], ["Ge", "2d", "1/3", "2/3", 0.5]], "relaxed_in": "r²SCAN", "starting_structure": "a calculated one from the Open Quantum Materials Database"}, "ground_state": {"method": "r²SCAN", "program": "our DFT code", "energy_above_hull_meV_per_atom": 63, "magnetic_order": "antiferromagnetic"}, "run_times": {"this_property": ["Our DFT code, r²SCAN single point with Bader charges (26 atoms, 300 k-points, spin-polarised): 68 s on 16 vCPUs (AMD EPYC)."]}}